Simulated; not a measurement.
{"formula": "PrCd", "space_group": "Pm-3m", "property": "magnetic moments under pressure", "method": {"name": "r²SCAN, from cells of slightly less and more volume with the shape and atoms relaxed, at 0 K", "program": "our DFT code", "known_error": "In our tests of r²SCAN on three strongly magnetic metals, the net moment's fall with pressure was within 12% of the measured one in two of them, but three times too small in YFe₂, and in 29 crystals whose d ln m/d ln V was 1 or more, another meta-GGA found no magnetic order in half, and typically differed by a factor of two in the rest; none of those tests used our PAW files with 4f in the core."}, "notes": ["The remaining notes are on the crystal's structure and ground state.", "Pr is calculated as trivalent, with its 4f electrons held in the core, so their moment and levels are left out. Its PAW file is pslibrary's, regenerated with an added f projector that was set by agreement with VASP."], "caution": "The crystal's structure or ground state is in some doubt; see the notes after the results.", "values": {"log_moment_slope_with_log_volume": 0.3, "hydrostatic_bulk_modulus_GPa": 50.4}, "structure": {"cell": {"a": 3.871}, "sites": [["Pr", "1a", 0, 0, 0], ["Cd", "1b", 0.5, 0.5, 0.5]], "relaxed_in": "r²SCAN", "starting_structure": "a measured one from the Crystallography Open Database"}, "ground_state": {"method": "r²SCAN", "program": "our DFT code", "energy_above_hull_meV_per_atom": 0, "magnetic_order_without_4f_moments": "ferromagnetic"}, "notes_on_the_results": {"notes": ["With 2% less and more volume (steps of 0.02 in ln V), and the shape and atoms relaxed, in the same magnetic order, the pressure changes by +1.05 and −0.97 GPa, which is a bulk modulus of 50.4 GPa.", "The integral of the spin density's size, which is 0.26 μB per atom, changes by −0.51% when squeezed and by +0.71% when stretched, so d ln m/d ln V is 0.30. The net moment changes by −0.003 and +0.004 μB per formula unit.", "The remaining notes are on the crystal's structure and ground state.", "DFT often gives a metal weak moments, outside its 4f shells, that the real one lacks, so this one's may not be real."]}, "run_times": {"this_property": ["Our DFT code, r²SCAN relaxation in a fixed cell, 3 runs (2 atoms, 3,456 k-points, spin-polarised, 1 step): 13 to 18 s each on 4 vCPUs (AMD EPYC), summing to 45 s."]}}